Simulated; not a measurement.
{"formula": "NaAu2Sb2", "space_group": "C2/m", "property": "Mössbauer parameters", "of": {"nucleus": "121Sb"}, "method": {"name": "r²SCAN+rVV10", "program": "dft", "known_error": "In our tests its isomer shifts missed 16 measured ones by 0.5 mm/s on average, and its quadrupole couplings missed 83 measured ones of various elements, three of them Sb's, by 10% in the median."}, "notes": ["The parameters are for atoms at rest. Velocities are for the γ ray of 37.13 keV. The coupling is eQVzz, for the ground level's tabulated quadrupole moment Q of −543 mb (Stone, IAEA, INDC(NDS)-0833, 2021).", "The isomer shift is against InSb, from the density at the nucleus by a straight line that is fitted to the measured shifts of 16 sites. In our tests that line put InSb itself at +0.47 mm/s, and not at zero. How well it ranks similar crystals hasn't been tested.", "Spin–orbit coupling is left out, which can move the gradients at and beside Au and Sb. In our tests it moved some heavy elements' by next to nothing, and Bi's in Bi₂Se₃ by over half."], "values": {"sites": {"Sb": {"isomer_shift_mm_per_s": -0.86, "quadrupole_coupling_mm_per_s": -5.24, "Vzz_1e21_V_per_m2": 12.0, "asymmetry": 0.55, "Vzz_axis": "towards a neighbouring Sb"}}}, "structure": {"cell": {"a": 11.957, "b": 4.551, "c": 5.009, "beta": 116.5}, "sites": [["Na", "2a", 0, 0, 0], ["Au", "4i", 0.22, 0, 0.8234], ["Sb", "4i", 0.3766, 0, 0.4826]], "relaxed_in": "r²SCAN+rVV10", "starting_structure": "a calculated one, made by putting other elements into a structure from the Materials Project or the Crystallography Open Database and relaxing it with the learned potential PET-OMat"}, "ground_state": {"method": "r²SCAN+rVV10", "program": "dft", "energy_above_hull_meV_per_atom": 30, "magnetic_order": "none"}, "notes_on_the_results": {"notes": ["By Löwdin's projections, Sb's valence shell holds 1.77 s and 3.67 p electrons, of which the p orbital along the axis of Vzz holds 1.05 electrons, and the two across it 1.31 each on average. These counts move charge from anions to cations, so they compare only between sites with like neighbours, and to about 0.03 electron. In our tests such counts followed large changes of a gradient, but not always those of about 10%. In a few test crystals an s electron was worth about −19 mm/s of shift, and a p electron +1."]}, "run_times": {"this_property": ["r²SCAN+rVV10 single point with electric field gradients, 2 runs (5 atoms): 12 s (1,620 k-points) and 25 s (3,456 k-points) on 16 vCPUs (Intel Xeon).", "r²SCAN+rVV10 single point (5 atoms, 768 k-points): 23 s on 16 vCPUs (Intel Xeon).", "Together these used 16 vCPU-minutes."]}}